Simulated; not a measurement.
{"formula": "Ba2HgF6", "space_group": "Immm", "property": "relaxed structure and formation energy", "method": {"name": "r²SCAN", "program": "dft", "known_error": "On oxides and halides in our tests, it missed measured formation enthalpies by 0.07 eV per atom and volumes by 1% on average. Its competing phases and elements may have used any of our builds. Put on one zero, their energies agreed within 0.13 meV per atom in nine of ten, but about one magnetic run in fifty ended in another state."}, "notes": ["A learned potential took the relaxation's first steps, and DFT finished it. No distortion of lower symmetry was looked for, except any that an order of spins or orbitals brings, so the crystal may be unstable against one.", "The values with spin–orbit coupling rest on a further run, with no atom moved. All the others leave it out.", "The hull is built from a list of measured and predicted phases of these elements, in the same method. Most of those were relaxed by a learned potential and then loosely by DFT, which in a few left the potential's cell as it was.", "A label such as F1 counts that element's sites, in the structure's order.", "The formation energy is relative to bcc Ba, solid Hg and F₂ molecules.", "The gap of a halide in r²SCAN is typically 25 to 35% too narrow, by our tests.", "With spin–orbit coupling a gap in r²SCAN is usually too narrow, so it needn't be nearer the real one than the gap without."], "structure": {"cell": {"a": 4.257, "b": 5.994, "c": 12.566}, "sites": [["Ba", "4i", 0, 0, 0.337], ["Hg", "2a", 0, 0, 0], ["F", "4h", 0, 0.274, 0.5], ["F", "8l", 0, 0.2365, 0.1554]], "relaxed_in": "r²SCAN", "before_relaxation": {"source": "a calculated one from the Alexandria database", "space_group": "Immm", "cell": {"a": 4.316, "b": 6.086, "c": 12.782}, "sites": [["Ba", "4i", 0, 0, 0.3363], ["Hg", "2a", 0, 0, 0], ["F", "4h", 0, 0.2729, 0.5], ["F", "8l", 0, 0.238, 0.1565]]}}, "values": {"formation_energy_eV_per_atom": -3.292, "energy_above_hull_meV_per_atom": 42, "cohesive_energy_eV_per_atom": 4.38, "band_gap_eV": 3.71, "gap_is_direct": true, "least_direct_gap_eV": 3.71, "density_g_per_cm3": 6.1, "volume_Å3_per_atom": 17.81, "magnetic_order": "none", "formation_energy_with_spin_orbit_eV_per_atom": -3.285, "band_gap_with_spin_orbit_eV": 3.56, "least_direct_gap_with_spin_orbit_eV": 3.56, "dimensions_of_bonding": 3, "is_polar": false, "nearest_neighbours_Å": {"Hg–F": 2.41, "Ba–F": 2.63}, "neighbours": {"Ba": "8 F (2 at 2.63, 4 at 2.65 and 2 at 2.69 Å) [BaF₈ cube]", "Hg": "8 F (4 at 2.41 and 4 at 2.52 Å) [HgF₈ cube]", "F1": "2 Hg at 2.52 Å and 2 Ba at 2.63 Å", "F2": "1 Hg at 2.41 Å and 3 Ba (2 at 2.65 and 1 at 2.69 Å)"}, "lowest_mixture_of_other_formulas": [{"formula": "BaF2", "space_group": "Fm-3m", "share_of_atoms": 0.667, "formation_energy_eV_per_atom": -4.183, "structure_is_from": "the Materials Project"}, {"formula": "HgF2", "space_group": "Fm-3m", "share_of_atoms": 0.333, "formation_energy_eV_per_atom": -1.614, "structure_is_from": "the Materials Project"}], "energy_above_that_mixture_meV_per_atom": 34}, "notes_on_the_results": {"notes": ["Through its 8 F, Ba shares edges with 7 Ba and 5 Hg. Through its 8 F, Hg shares edges with 10 Ba and 2 Hg.", "The crystal lies 42 meV per atom above another structure of this formula, one from our own calculations in space group P-3. That structure has a formation energy of −3.334 eV per atom and 16.6 Å³ per atom, and is listed with 9 atoms in its primitive cell. On its own mesh of k-points, that structure's gap is 3.8 eV in r²SCAN.", "The relaxed crystal is itself among the listed phases, one from Alexandria.", "No moments survive from a start with parallel spins.", "The band gap is direct, at Γ. The valence bands are as high at the zone-boundary point k = (0, 0, 1), to within 0.01 eV. Here k is in the reciprocal axes of the conventional cell."]}, "run_times": {"relaxation_and_ground_state": ["The learned potential PET-MAD, first guess at the structure, which DFT may not use (9 atoms): 11 s on 4 vCPUs (AMD EPYC).", "r²SCAN single point, 2 runs (9 atoms): 9 s (48 k-points) and 16 s (72 k-points, spin-polarised) on 4 vCPUs (Intel Xeon).", "r²SCAN relaxation (9 atoms, 72 k-points, 6 steps): 10 s on 4 vCPUs (Intel Xeon).", "r²SCAN relaxation (9 atoms, 243 k-points, 2 steps): 7 s on 16 vCPUs (Intel Xeon).", "r²SCAN single point with band energies, 2 runs (9 atoms, 72 k-points): 14 s (bands at 8 k-points) and 26 s (bands at 79 k-points) on 4 vCPUs (Intel Xeon).", "r²SCAN+SOC single point with band energies (9 atoms, 48 k-points, bands at 9 k-points): 12 s on 4 vCPUs (Intel Xeon).", "r²SCAN+SOC single point with band energies (9 atoms, 48 k-points, with a search for the band edges over many further k-points): 10 s on 16 vCPUs (Intel Xeon).", "Together these used 11 vCPU-minutes."]}}